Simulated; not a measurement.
{"property": "core-level binding energies and their shifts (XPS)", "surface": "hydroxylated monoclinic HfO₂(-111), with 2.3 terminal OH and 2.3 bridging OH per nm²", "species": "What this step leaves on the surface.", "step": "First ligand exchange, on hydroxylated monoclinic HfO₂(-111), with 2.3 terminal OH and 2.3 bridging OH per nm²: HfCp₂Me₂ binds at O–H and loses Me as CH₄", "equation": "O–H* + HfCp₂Me₂ → O–Hf(C₅H₅)₂Me* + CH₄", "notation": "A star marks what is bound to the surface. Cp is cyclopentadienyl and Me is methyl.", "molecules": ["HfCp₂Me₂, bis(cyclopentadienyl)dimethylhafnium", "CH₄, methane"], "structure_from": "r²SCAN+rVV10 in our DFT code relaxed it, after a search with a learned potential. In that functional the step's energy is -2.72 eV, where a negative one is downhill. That doesn't show that the step occurs, and the product may have lower forms.", "series": ["Core levels after a step on several surfaces: HfCp₂Me₂ binds at X–H and loses Me as CH₄, changing the surface", "Core levels after a step on hydroxylated monoclinic HfO₂(-111), with 2.3 terminal OH and 2.3 bridging OH per nm²: Hf(C₅H₅)₂L₂ binds at O–H and loses L as HL, changing the ligand L", "Core levels after a step on hydroxylated monoclinic HfO₂(-111), with 2.3 terminal OH and 2.3 bridging OH per nm²: a precursor of Hf binds at O–H and loses Me as CH₄, changing the rest of the precursor"], "slab": "The slab was cut from the bulk crystal, with 3 trilayers, of which the lowest is held. Water was split on it, at places that were sought with the learned potential PET-MAD and ranked in r²SCAN+rVV10. Its back has the same ending, which is held too. Here its cell has 78 O, 37 Hf, 24 H and 11 C in all, on 1.31 nm², which makes 0.76 of the added species per nm². A terminal OH can lean over to bridge two Hf at almost no change of energy, so an adsorbate can move it. On the like face of ZrO₂ every OH is bridging.", "definition": "A binding energy is the energy that takes one electron out of that atom's core shell, with the other electrons relaxed and the nuclei held, as in the main line of an X-ray photoelectron spectrum (XPS). It counts from the clean face's vacuum level, with the substrate's own lines held where they are on the clean face, as spectra are aligned in practice. A measured spectrum counts from the sample's Fermi level, and so lies several eV lower, so it's the distances between the lines here, the substrate's included, that compare with one. A shift is this line less the other, so that a positive one is a higher binding energy. Its initial-state part is the change in the depth of the shell's Kohn–Sham level without a hole, and its final-state part is the rest, which is negative where the hole is better screened. Satellites, multiplets and vibrations are left out.", "method": "Plane-wave PAW DFT in VASP 6.6.1, in r²SCAN, HSE06 and PBEsol, all on that one structure, with a cutoff of 450 eV, real-space projectors, Gaussian smearing of 0.05 eV, the Γ point, and the Coulomb kernel cut off across the vacuum. The PAW files are O, Hf_sv_GW, H and C. Each energy is the difference of two self-consistent total energies, with and without the hole (ΔSCF). The hole is spherical and has no spin, and the rest of the core is frozen. The runs have no spin. The electron leaves the slab. Our own classical correction turns the thin slab, with a hole in every cell, into a thick solid with one hole. It treats the hole as a charge in a layered dielectric (after Komsa and Pasquarello, Phys. Rev. Lett. 110, 095505, 2013), whose permittivity is the slab's own answer to a field in r²SCAN. With a hole the bands' fillings are held, with few or no empty bands, so VASP's warnings of too few bands and of their order are expected. The energy is minimised until a step gains under 3 meV, or for at most 16 steps (twice, if those still gain over 30), in PBEsol from the ground state's orbitals, and then in each other functional from the last one's. That aims at the state which grows out of the ground state, though where the hole pulls an empty level down, electrons can drift into it. Charges are Bader's, from critic2, and count the hole's own. They're only a rough guide to a shift, since a hole makes its atom's basin swell, and the border between two atoms of one element moves easily. So a species' gain of Bader electrons overstates what the hole draws from the slab, most of all where its atom is bonded to the surface. A bond here is a distance within about 0.4 Å of the sum of two covalent radii.", "scale": "The calculation gives only differences, so each functional is made to match one measured line of each element, which no shift depends on: Hf 4f7/2 at 14.2 eV from the Fermi level in hafnium (as given by the X-Ray Data Booklet), with HSE06 made to match r²SCAN on HfCl4 gas instead; C 1s at 290.84 eV in CH4 gas (as given by Wang and Chong, 2025); O 1s at 539.9 eV in H2O gas (as given by Ozaki et al., 2016). ", "known_errors": "Our lab check was on OH, water and small molecules on oxides, half of them on TiO₂. r²SCAN missed 14 measured shifts between two lines of one element in one sample by 0.30 eV on average, or 11% of their mean size (HSE06 by 0.31 eV and PBEsol by 0.29 eV), and by 1.1 at most, and had the right sign in 14 of the 14 of 0.2 eV or more. It missed 4 distances between lines of unlike elements by 0.34 eV on average, or 0.16% (HSE06 by 0.26 eV and PBEsol by 0.53 eV), and by 0.5 at most. That met our own marks. It had no case like this one, with such a species on this sort of substrate, so these values' errors may be larger. A transition metal's own line in a compound is less sure: r²SCAN missed 6 measured shifts of Ti, Cr, Fe and Co between gases by 0.45 eV on average, or 18% (HSE06 by 0.30 eV). The scale of Hf is set in a metallic crystal, and carries over to other materials less well. On such scales r²SCAN's binding energies of gases were off from measurements by -0.1 to +0.1 eV for Sn, -1.2 to -0.3 eV for Ti, -1.1 to -0.3 eV for Cr, +0.3 to +0.4 eV for Fe and +0.2 to +0.9 eV for Co (at most 0.3%), and no other element was tested. A distance between such a line and another element's has that error too, and shifts between like compounds should be surer. On the molecules by which we chose the PAW files, r²SCAN's shifts differed on average from those of all-electron PySCF, whose whole core relaxes, by 0.04 eV for Hf (2%; 3 molecules; 0.25 eV in the final-state part alone), 0.05 eV for C (1%; 10 molecules; 0.03 eV in the final-state part alone) and 0.03 eV for O (2%; 8 molecules; 0.05 eV in the final-state part alone). In tests on a few insulators and semiconductors, a line moved by 0.03 eV on average and 0.16 at most with the holes twice as far apart, at the same coverage (21 holes, in PBEsol); by 0.03 eV on average and 0.10 at most with a thicker slab (9 holes, in PBEsol); by 0.01 eV on average and 0.08 at most with a finer k-mesh (15 holes, in PBEsol); by 0.03 eV on average and 0.13 at most with a cutoff of 600 eV and exact projectors (9 holes, in r²SCAN). Between our thin slabs of one compound, the distance of the substrate's own lines from each other varies by up to about 0.4 eV (0.7 in SrTiO₃). No shift of a surface species from a free molecule was checked against measurements, and such a one also has the error of the face's vacuum level. The lines are for this coverage, and include the field of the species in the other cells. In three PBEsol tests outside metals, a quarter of the coverage moved a line by 0.14 to 0.37 eV, or 14 to 27% of the species' change to the vacuum level. A line also depends on its structure: bonds 0.02 Å shorter moved one molecule's Hf 4f by 0.22 eV.", "substrate": {"about": "Its own lines are of a hole on one atom near the clean slab's middle, which is only 5 Å under its outermost atoms, moved by their initial-state shifts to the mean of that element's atoms there.", "binding_energy_eV": {"Hf 4f7/2": {"r²SCAN": 21.33, "HSE06": 21.31, "PBEsol": 20.97}, "O 1s": {"r²SCAN": 535.2, "HSE06": 535.2, "PBEsol": 535.35}}, "standard_deviation_of_those_atoms'_levels_in_r²SCAN_eV": {"Hf": 0.05, "O": 0.21}, "electronic_permittivity_in_the_slab's_middle_in_r²SCAN": 4.5, "change_of_the_vacuum_level_from_the_clean_face's_in_r²SCAN_eV": -0.53}, "lines": [{"line": "Hf 4f7/2", "atom": "Hf1", "which_is": "Hf in C11H13Hf, bonded to 11 C, and to O of the surface", "atoms_like_it_with_itself": 1, "bond_lengths_ang": {"C": "2.27 to 2.56", "surface O": [1.94]}, "height_over_the_clean_face's_outermost_heavy_atom_ang": 1.8, "binding_energy_eV": {"r²SCAN": 20.67, "HSE06": 20.54, "PBEsol": 20.41}, "shifts": [{"from": "the substrate's own line", "eV": {"r²SCAN": -0.65, "HSE06": -0.77, "PBEsol": -0.56}, "initial-state_part_in_r²SCAN_eV": -0.52, "final-state_part_in_r²SCAN_eV": -0.13}, {"from": "free HfCp2Me2's Hf bonded to 12 C", "eV": {"r²SCAN": -0.29, "HSE06": -0.24, "PBEsol": -0.38}, "initial-state_part_in_r²SCAN_eV": 0.63, "final-state_part_in_r²SCAN_eV": -0.92}], "in_r²SCAN": {"bader_charge_without_and_with_the_hole_e": [2.22, 2.14], "species'_gain_of_bader_electrons_with_the_hole": 0.25, "correction_for_the_hole's_images_already_included_eV": 2.88}}, {"line": "C 1s", "atom": "C2", "which_is": "C in C11H13Hf, bonded to 3 H and Hf", "atoms_like_it_with_itself": 1, "bond_lengths_ang": {"H": [1.09, 1.09, 1.1], "Hf": [2.27]}, "height_over_the_clean_face's_outermost_heavy_atom_ang": 1.1, "binding_energy_eV": {"r²SCAN": 288.12, "HSE06": 288.18, "PBEsol": 288.19}, "shifts": [{"from": "free HfCp2Me2's C bonded to 3 H and Hf", "eV": {"r²SCAN": -0.3, "HSE06": -0.27, "PBEsol": -0.38}, "initial-state_part_in_r²SCAN_eV": 0.93, "final-state_part_in_r²SCAN_eV": -1.23}], "in_r²SCAN": {"bader_charge_without_and_with_the_hole_e": [-0.45, -1.25], "species'_gain_of_bader_electrons_with_the_hole": 0.15, "correction_for_the_hole's_images_already_included_eV": 2.78}}, {"line": "C 1s", "atom": "C3", "which_is": "C in C11H13Hf, bonded to H, 2 C and Hf", "atoms_like_it_with_itself": 10, "bond_lengths_ang": {"H": [1.08], "C": [1.41, 1.41], "Hf": [2.55]}, "height_over_the_clean_face's_outermost_heavy_atom_ang": 2.6, "binding_energy_eV": {"r²SCAN": 289.64, "HSE06": 289.73, "PBEsol": 289.67}, "shifts": [{"from": "free HfCp2Me2's C bonded to H, 2 C and Hf", "eV": {"r²SCAN": -0.51, "HSE06": -0.49, "PBEsol": -0.56}, "initial-state_part_in_r²SCAN_eV": 0.36, "final-state_part_in_r²SCAN_eV": -0.87}], "in_r²SCAN": {"bader_charge_without_and_with_the_hole_e": [-0.23, -1.28], "species'_gain_of_bader_electrons_with_the_hole": 0.12, "range_of_the_like_atoms'_initial-state_shifts_from_this_one_eV": [-0.23, 0.1], "correction_for_the_hole's_images_already_included_eV": 2.96}}, {"line": "O 1s", "atom": "O4", "which_is": "surface O bonded to Hf, and to Hf of the species", "atoms_like_it_with_itself": 1, "bond_lengths_ang": {"Hf": [2.0], "species Hf": [1.94]}, "hydrogen_bonds": ["accepted from O, 1.85 Å from the H"], "height_over_the_clean_face's_outermost_heavy_atom_ang": 0.0, "binding_energy_eV": {"r²SCAN": 534.6, "HSE06": 534.53, "PBEsol": 534.78}, "shifts": [{"from": "the substrate's own line", "eV": {"r²SCAN": -0.6, "HSE06": -0.67, "PBEsol": -0.57}, "initial-state_part_in_r²SCAN_eV": -0.6, "final-state_part_in_r²SCAN_eV": 0.0}], "in_r²SCAN": {"bader_charge_without_and_with_the_hole_e": [-1.26, -0.77], "correction_for_the_hole's_images_already_included_eV": 2.71}}], "agreement_of_the_functionals": {"shifts_whose_sign_they_agree_on": 5, "shifts_whose_sign_they_disagree_on": 0, "their_mean_span": "0.12 eV, or 26% of the shifts' mean size"}, "clean_face's_top_atoms'_binding_energies_in_r²SCAN_eV": ["O bonded to H and Hf, 0.0 Å deep: 535.96", "Hf bonded to 7 O, 1.9 Å deep: 21.28", "Hf bonded to 7 O, 2.2 Å deep: 21.59", "O bonded to H and 2 Hf, 0.6 Å deep: 536.22", "O bonded to 3 Hf, 1.3 Å deep: 534.75", "O bonded to 3 Hf, 1.2 Å deep: 535.15", "Hf bonded to 6 O, 1.9 Å deep: 21.52", "O bonded to 4 Hf, 2.8 Å deep: 535.51", "O bonded to 3 Hf, 2.0 Å deep: 534.75", "O bonded to 3 Hf, 1.7 Å deep: 535.11", "O bonded to 3 Hf, 3.2 Å deep: 535.19"], "structure": {"about": "In Å, with z along the outward normal. The atoms with lines are numbered, and the rest of the species and the slab's nearest atoms follow.", "cell_ang": [[11.87, 0.0, 0.0], [-4.945, 11.033, 0.0], [0.0, 0.0, 26.0]], "atoms": ["Hf1 0.00 0.00 0.00", "C2 1.69 1.36 -0.68", "C3 -0.75 2.29 0.83", "O4 -0.51 -0.45 -1.82", "C -2.38 0.82 0.21", "C -1.95 0.47 1.51", "C -0.94 1.39 1.90", "C -1.64 1.94 -0.21", "H -3.13 0.29 -0.37", "H -2.33 -0.35 2.11", "H -0.41 1.39 2.84", "H -0.05 3.11 0.81", "H -1.70 2.44 -1.17", "C 1.92 -1.01 1.34", "C 0.73 -1.32 2.03", "C -0.04 -2.18 1.20", "C 0.71 -2.44 0.02", "C 1.90 -1.71 0.10", "H 2.70 -0.36 1.68", "H 0.44 -0.96 3.00", "H -1.00 -2.61 1.44", "H 0.40 -3.06 -0.80", "H 2.68 -1.66 -0.65", "H 1.22 2.05 -1.39", "H 2.41 0.67 -1.15", "H 2.24 1.97 0.04", "H -1.33 -2.09 -2.08", "Hf -0.28 0.03 -3.74", "O 1.65 3.52 -3.01", "O 0.99 -3.92 -2.97", "O 1.82 -0.37 -3.25", "O 4.46 0.81 -2.45", "O -1.37 1.88 -3.55", "O -1.19 4.49 -2.45", "Hf 2.73 1.59 -3.43", "O -2.28 -0.51 -3.84", "O -1.85 -2.84 -2.45", "H 4.97 1.55 -2.03", "O -3.81 3.35 -3.14", "O -4.60 -0.23 -2.97", "O 0.13 -1.93 -4.47", "H -0.67 5.25 -2.06", "Hf 2.22 -2.36 -3.75", "O 0.94 1.65 -4.60", "Hf -3.38 1.32 -3.75", "O 4.24 -1.80 -3.55", "Hf -0.14 3.48 -4.06", "Hf -0.80 -3.90 -4.05"]}, "run_times": ["the ground state of a slab in VASP, in PBEsol and then r²SCAN and then HSE06, with its answer to a field (150 atoms): 3,500 s on 16 vCPUs (Intel Xeon).", "a core hole of a slab in VASP, in PBEsol and then r²SCAN and then HSE06, 4 runs (150 atoms): 1,667 to 2,603 s each on 16 vCPUs (AMD EPYC, Intel Xeon)."]}